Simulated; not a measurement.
{"formula": "Eu4Re6O19", "space_group": "I23", "property": "Bader charges", "method": {"name": "r²SCAN, with Bader's analysis of the density", "program": "our DFT code", "known_error": "In our tests on over 100 crystals, our DFT code's and VASP's mean charges of an element differed by 0.01 e in the median, and by about 0.3 e at most, in perchlorates, where our DFT code's match a calculation with all the electrons."}, "notes": ["Sites are numbered by element in the order of the structure's list, and are given only where an element's atoms differ by 0.05 e or more.", "A Bader charge is not an oxidation state: in a salt it's usually smaller, and in an alloy it also counts how the atoms share the space.", "Our own script averages the atoms' charges, and gives any maximum of the density on a bond between two like atoms of a non-metal or metalloid to those atoms.", "Electrons between the atoms, as in an electride, count as an atom's unless the density has a maximum there.", "The values leave out spin–orbit coupling.", "The remaining notes are on the crystal's structure and ground state.", "r²SCAN can make the volume of a compound of divalent Eu 5% too small. It also binds trivalent Eu too weakly, by about 0.6 eV for each Eu atom beyond its usual error, in our test against measurement.", "r²SCAN can choose the wrong magnetic order in a metal."], "caution": "The crystal's structure or ground state is in some doubt; see the notes after the results.", "values": {"mean_charges_e": {"Eu": 1.95, "Re": 2.38, "O": -1.16}, "charges_of_unlike_sites_e": {"O1": -1.38, "O2": -1.14, "O3": -1.15}, "mean_basin_volumes_Å3": {"Eu": 17.2, "Re": 9.9, "O": 12.8}}, "structure": {"cell": {"a": 9.056}, "sites": [["Eu", "8c", 0.1504, 0.1504, 0.1504], ["Re", "12e", 0.1323, 0.5, 0], ["O", "2a", 0, 0, 0], ["O", "12d", 0.324, 0, 0], ["O", "24f", -0.0023, 0.2862, 0.3467]], "relaxed_in": "r²SCAN", "starting_structure": "a guess, made by putting other elements into another crystal's structure, and relaxing or resizing it with learned potentials"}, "ground_state": {"method": "r²SCAN", "program": "our DFT code", "energy_above_hull_meV_per_atom": 0, "magnetic_order": "ferromagnetic", "kind_of_order_is_decided_in_this_method": false}, "notes_on_the_results": {"notes": ["The remaining notes are on the crystal's structure and ground state.", "Its Eu has a moment of about 6 μB, which marks it as trivalent, or nearly so. The real trivalent ion has no moment in its ground state, since its orbital moment, which is left out here, cancels its spin. r²SCAN also puts its one empty majority-spin 4f level at or just above the Fermi level, which closes any real gap or makes it far too narrow.", "The magnetic order is undecided, since the lowest states are too close to rank with confidence.", "r²SCAN puts europium's filled 4f states too high, which often closes a gap, and then makes its magnetic order unreliable. In that functional the crystal's electrons nearly fill whole bands, so the real one may well be a semiconductor."]}, "run_times": {"this_property": ["Our DFT code, r²SCAN single point with Bader charges (29 atoms, 256 k-points, spin-polarised): 2.7 min on 16 vCPUs (Intel Xeon)."]}}